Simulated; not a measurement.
{"formula": "TaZnAl4", "space_group": "Pmmm", "property": "optical response and colour of a metal", "method": {"name": "r²SCAN", "program": "dft", "known_error": "In our tests on 21 metals, its reflectance near 633 nm missed the measured one by 4 percentage points in the median, but by 19 to 28 in copper, TiN and AuAl₂, and in an earlier test by 38 in VN."}, "notes": ["The spectrum is that of independent particles, without local fields or spin–orbit coupling. The free electrons' damping isn't calculated, but taken as 0.1 eV. The transitions between bands are smeared by 0.1 eV, and their lifetimes, which would smooth peaks and dips, are left out.", "A reflectance is a flat surface's at normal incidence, and the colour is that of its mirror reflection in daylight. They and ε are means over polarisations. The film is free-standing and has that mean ε, and the sunlight is AM1.5G. The sphere is far smaller than the wavelength, and a value for a range is a mean over photon energy. The dip is the lowest clear local minimum from 390 to 750 nm, and its place is only rough.", "The lowest plasmon is taken as the first energy at which ε₁ rises through zero with an ε₂ under 2, or under 5 if that zero is sharp. The strongest peak of energy loss can lie far higher. Over 8 eV ε₁ often grazes zero, so the plasmon can be many eV wide, and another zero could have counted. Its energy hasn't been tested against measurement."], "values": {"unscreened_plasma_energy_of_free_electrons_eV": 5.64, "least_unscreened_plasma_energy_over_polarisations_eV": 3.46, "polarisation_of_plasmon_and_onset": "along a", "lowest_plasmon_eV": 17.39, "interband_onset_eV": null, "reflectance_percent": {"450 nm": 65, "550 nm": 65, "633 nm": 60, "650 nm": 60}, "permittivity_at_633_nm": {"ε1": 9.0, "ε2": 35}, "dip_in_reflectance": {"wavelength_nm": 670, "reflectance_percent": 60}, "interband_ε2": {"0.5 eV": 22, "0.75 eV": 33, "1 eV": 43, "1.25 eV": 35, "1.5 eV": 32, "2 eV": 35, "3 eV": 24, "5 eV": 9.4}, "colour_CIELAB": {"L*": 84, "a*": -3, "b*": 0, "C*": 3}, "sunlight_absorbed_by_an_opaque_piece_percent": 36, "daylight_through_a_10_nm_film_percent": 10, "width_of_hyperbolic_range_eV": 0.18, "absorption_of_a_small_sphere_in_water_um2_per_um3": {"400 to 700 nm": 8.2, "700 to 1350 nm": 3.3}, "mean_interband_ε2_from_800_to_2500_nm": 34}, "structure": {"cell": {"a": 3.019, "b": 3.826, "c": 8.228}, "sites": [["Ta", "1a", 0, 0, 0], ["Zn", "1h", 0.5, 0.5, 0.5], ["Al", "2q", 0, 0, 0.336], ["Al", "2t", 0.5, 0.5, 0.1689]], "relaxed_in": "r²SCAN", "starting_structure": "a calculated one from the Alexandria database"}, "ground_state": {"method": "r²SCAN", "program": "dft", "energy_above_hull_meV_per_atom": 120, "magnetic_order": "none"}, "notes_on_the_results": {"notes": ["The free electrons' plasma energy is 5.64 eV (7.9 along a, 4.6 along b and 3.5 along c). The plasmon is given for light polarised along a, where the crystal conducts best. With the transitions between bands, the lowest plasmon lies at 17.39 eV, where that polarisation's ε₁ rises through zero and ε₂, with the free electrons' part, is 0.20.", "Up to 8 eV, the mean ε₂ of the transitions between bands has local peaks of 43 at 1.0 eV and 40 at 2.2 eV. For light polarised along a, the ε₂ of the transitions between bands is already over 1 at 0.3 eV, the lowest energy that is looked at, so no onset is given. A clear window, in which it stays under 1 just above the plasmon, is looked for only where the plasmon lies under 5 eV.", "At 633 nm, by axis, ε is −6.0 + 33i along a, 12 + 31i along b and 21 + 39i along c. Depending on the polarisation, it reflects 65% along a, 57% along b and 60% along c, a contrast of 8 points.", "The absorption of a small sphere of it in water has no strong, clear peak between 0.5 and 5 eV, but rises to 42 μm² per μm³ by 5 eV. The sphere's plasmon needs ε₁ near −3.5 and a small ε₂.", "From 0.62 eV to 0.80 eV the crystal is hyperbolic: ε₁ is negative for one polarisation and positive for another, and in both larger in size than ε₂. The loss matters least at 0.70 eV, where ε is −76 + 44i along a, 4.5 + 42i along b and 32 + 27i along c. Its lower end is set by the positive ε₁, and just beyond it ε is 23 + 23i along c. Its upper end is set by the negative ε₁, and just beyond it ε is −47 + 48i along a."]}, "run_times": {"this_property": ["r²SCAN single point with independent-particle optics (6 atoms, 616 k-points, 308-point k-mesh for the optics, 56 bands, k·p interpolation between the k-points): 37 s on 4 vCPUs (AMD EPYC)."]}}